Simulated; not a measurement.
{"formula": "Sr2YTaO6", "space_group": "C2/m", "property": "band gap under pressure", "method": {"name": "r²SCAN, from cells of slightly less and more volume with the shape and atoms relaxed, at 0 K", "program": "dft", "known_error": "In our tests of r²SCAN on nine mostly stiff crystals without moments, the gap's dE/d ln V was on average 1.0 eV from the measured one and its dE/dP 7 meV per GPa, though a soft crystal's error per GPa can be many times that."}, "notes": ["The slopes leave out spin–orbit coupling, which can change them.", "The remaining notes are on the crystal's structure and ground state.", "In a wide-gap oxide of Ti, V, Nb, Ta, Mo or W, the gap in r²SCAN is typically 0 to 15% below the measured edge of absorption, by our tests."], "caution": "Some of these results are doubtful; see the notes after them.", "structure": {"cell": {"a": 10.05, "b": 5.848, "c": 5.878, "beta": 125.07}, "sites": [["Sr", "4i", 0.2481, 0, 0.7352], ["Y", "2a", 0, 0, 0], ["Ta", "2d", 0, 0.5, 0.5], ["O", "4i", 0.2665, 0, 0.1781], ["O", "8j", 0.0493, 0.2617, 0.316]], "relaxed_in": "r²SCAN", "starting_structure": "a calculated one from the Alexandria database"}, "values": {"gap_slope_with_pressure_meV_per_GPa": 16.5, "gap_slope_with_log_volume_eV": -2.46, "least_direct_gap_slope_with_log_volume_eV": null, "hydrostatic_bulk_modulus_GPa": 149}, "ground_state": {"method": "r²SCAN", "program": "dft", "energy_above_hull_meV_per_atom": 7, "band_gap_eV": 4.34, "band_gap_with_spin_orbit_eV": 4.3, "magnetic_order": "none"}, "notes_on_the_results": {"notes": ["With 2% less and more volume (steps of 0.02 in ln V), and the shape and atoms relaxed, the pressure changes by +3.12 and −2.86 GPa, which is a bulk modulus of 149 GPa. Each 1% of volume changes a by 0.34%, b by 0.37% and c by 0.25%, and the angles too.", "The r²SCAN gap changes by +46 meV when squeezed and by −52 meV when stretched, so dE/d ln V is −2.46 eV and dE/dP is 16.5 meV per GPa.", "The least direct gap changes by +28 meV when squeezed and by −38 meV when stretched. Those make no single slope. The squeezed side alone gives a dE/d ln V of −1.40 eV and the stretched side −1.90, and neither counts as a result.", "The remaining notes are on the crystal's structure and ground state.", "The crystal lies 7 meV per atom above another structure of this formula, a measured one (COD 2100266) in space group P2_1/c."]}, "run_times": {"this_property": ["r²SCAN relaxation in a fixed cell, 7 runs (10 atoms, 300 k-points): from 7 s (1 step) to 15 s (4 steps) on 16 vCPUs (AMD EPYC), summing to 75 s.", "r²SCAN single point with band energies, 3 runs (10 atoms, 4×4×4 k-mesh, bands at 73 k-points): 7 s each on 4 vCPUs (AMD EPYC), summing to 21 s.", "Together these used 21 vCPU-minutes."]}}